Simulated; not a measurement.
{"formula": "Fe4Co3", "space_group": "I4/mmm", "property": "magnetic moments under pressure", "method": {"name": "r²SCAN, from cells of slightly less and more volume with the shape and atoms relaxed, at 0 K", "program": "dft", "known_error": "In our tests of r²SCAN on three strongly magnetic metals, the net moment's fall with pressure was within 12% of the measured one in two of them, but three times too small in YFe₂, and in 29 crystals whose d ln m/d ln V was 1 or more, another meta-GGA found no magnetic order in half, and typically differed by a factor of two in the rest."}, "notes": ["The remaining notes are on the crystal's structure and ground state.", "r²SCAN puts the magnetic metals Cr, Fe and Co too low in energy beside many of their compounds, so one that has been made can seem unstable, most of all where that element is among its competing phases.", "r²SCAN can give a metal moments that are too large, or that the real one lacks, and can choose the wrong order."], "values": {"log_moment_slope_with_log_volume": 0.42, "hydrostatic_bulk_modulus_GPa": 193}, "structure": {"cell": {"a": 2.835, "c": 19.99}, "sites": [["Fe", "4e", 0, 0, 0.2874], ["Fe", "4e", 0, 0, 0.4289], ["Co", "2a", 0, 0, 0], ["Co", "4e", 0, 0, 0.142]], "relaxed_in": "r²SCAN", "starting_structure": "a calculated one from the Alexandria database"}, "ground_state": {"method": "r²SCAN", "program": "dft", "energy_above_hull_meV_per_atom": 7, "magnetic_order": "ferromagnetic"}, "notes_on_the_results": {"notes": ["With 2% less and more volume (steps of 0.02 in ln V), and the shape and atoms relaxed, in the same magnetic order, the pressure changes by +4.03 and −3.70 GPa, which is a bulk modulus of 193 GPa. Each 1% of volume changes a by 0.33% and c by 0.34%.", "The integral of the spin density's size, which is 2.72 μB per atom, changes by −0.85% when squeezed and by +0.82% when stretched, so d ln m/d ln V is 0.42. The net moment changes by −0.113 and +0.104 μB per formula unit."]}, "run_times": {"this_property": ["r²SCAN relaxation in a fixed cell, 5 runs (7 atoms, 1,152 k-points, spin-polarised): from 8 s (1 step) to 31 s (3 steps) on 16 vCPUs, summing to 82 s."]}}